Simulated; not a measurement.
{"formula": "Ba2RhTiO6", "space_group": "Fm-3m", "property": "relaxed structure and formation energy", "method": {"name": "r²SCAN", "program": "dft", "known_error": "On oxides and halides in our tests, it missed measured formation enthalpies by 0.07 eV per atom and volumes by 1% on average. Its competing phases and elements may have used any of our builds. Put on one zero, their energies agreed within 0.13 meV per atom in nine of ten, but about one magnetic run in fifty ended in another state."}, "notes": ["A learned potential took the relaxation's first steps, and DFT finished it. No distortion of lower symmetry was looked for, except any that an order of spins or orbitals brings, so the crystal may be unstable against one.", "The hull is built from a list of measured and predicted phases of these elements, in the same method. Most of those were relaxed by a learned potential and then loosely by DFT, which in a few left the potential's cell as it was.", "In our tests the cohesive energies of 22 transition metals missed by 0.4 eV per atom on average, and a compound carries its elements' errors in proportion.", "The states at the Fermi level are averaged over about 0.1 eV.", "The formation energy is relative to bcc Ba, fcc Rh, ω-Ti (lower in r²SCAN than its usual form) and O₂ molecules.", "Our list of phases has no other structure of this formula, so none was compared.", "Without a U, r²SCAN can turn an insulating oxide or halide with moments into a metal.", "The calculation leaves out spin–orbit coupling, which is strong on Rh, and can change or remove the moments, and with them the order and any gap.", "r²SCAN can give a metal moments that are too large, or that the real one lacks, and can choose the wrong order."], "caution": "Some of these results are doubtful; see the notes after them.", "structure": {"cell": {"a": 7.989}, "sites": [["Ba", "8c", 0.25, 0.25, 0.25], ["Rh", "4a", 0, 0, 0], ["Ti", "4b", 0.5, 0.5, 0.5], ["O", "24e", 0.2526, 0, 0]], "relaxed_in": "r²SCAN", "before_relaxation": {"source": "a calculated one from the Alexandria database", "space_group": "Fm-3m", "cell": {"a": 8.087}, "sites": [["Ba", "8c", 0.25, 0.25, 0.25], ["Rh", "4a", 0, 0, 0], ["Ti", "4b", 0.5, 0.5, 0.5], ["O", "24e", 0.2534, 0, 0]]}}, "values": {"formation_energy_eV_per_atom": -2.625, "energy_above_hull_meV_per_atom": 12, "cohesive_energy_eV_per_atom": 5.75, "band_gap_eV": 0.0, "states_at_fermi_level_per_eV_per_atom": 0.35, "unenhanced_sommerfeld_coefficient_mJ_per_K2_per_mol_of_atoms": 0.83, "density_g_per_cm3": 6.79, "volume_Å3_per_atom": 12.75, "magnetic_order": "ferromagnetic", "kind_of_order_is_decided_in_this_method": true, "net_moment_μB_per_formula_unit": 1.0, "dimensions_of_bonding": 3, "is_polar": false, "nearest_neighbours_Å": {"Ti–O": 1.98, "Rh–O": 2.02, "Ba–O": 2.82}, "neighbours": {"Ba": "12 O at 2.82 Å [BaO₁₂ cuboctahedron]", "Rh": "6 O at 2.02 Å [RhO₆ octahedron]", "Ti": "6 O at 1.98 Å [TiO₆ octahedron]", "O": "1 Ti at 1.98 Å, 1 Rh at 2.02 Å (Ti–O–Rh 180°) and 4 Ba at 2.82 Å"}, "shortest_distances_of_other_pairs_Å": {"Ba–Rh": 3.46, "Ba–Ti": 3.46, "Ba–Ba": 3.99, "Rh–Ti": 3.99}, "lowest_mixture_of_other_formulas": [{"formula": "Ba4RhTi3O12", "space_group": "P3m1", "share_of_atoms": 0.667, "formation_energy_eV_per_atom": -3.023, "structure_is_by_analogy": true}, {"formula": "BaRhO3", "space_group": "Pnma", "share_of_atoms": 0.333, "formation_energy_eV_per_atom": -1.864, "structure_is_from": "our own calculations"}], "energy_above_that_mixture_meV_per_atom": 12}, "notes_on_the_results": {"notes": ["Through its 12 O, Ba shares faces with 6 Ba, 4 Rh and 4 Ti, and corners with 12 Ba. Through its 6 O, Rh shares faces with 8 Ba, and corners with 6 Ti. Through its 6 O, Ti shares faces with 8 Ba, and corners with 6 Rh.", "The Rh ions lie on a symmetry axis and, by a rough count from the net moment, may have their d level partly filled. Uniform strains that split it led to no clearly lower state, but no run started from a Jahn–Teller distortion that alternates from ion to ion. So r²SCAN could have missed a gap that needs such a distortion, or an order of the orbitals or charges."]}, "run_times": {"relaxation_and_ground_state": ["The learned potential PET-MAD, first guess at the structure, which DFT may not use (10 atoms): 11 s on 4 vCPUs (Intel Xeon).", "r²SCAN single point, 20 runs: from 6 s (10 atoms, 5×5×5 k-mesh, light settings) to 20 s (10 atoms, 9×9×9 k-mesh, spin-polarised) on 4 vCPUs (AMD EPYC), summing to 4.1 min.", "r²SCAN single point, 3 runs (spin-polarised): from 17 s (40 atoms, 64 k-points, light settings) to 38 s (40 atoms, 256 k-points) on 16 vCPUs (AMD EPYC), summing to 78 s.", "r²SCAN relaxation, 2 runs (spin-polarised, 4 steps): 8 s (10 atoms, 7×7×7 k-mesh) and 33 s (20 atoms, 512 k-points) on 16 vCPUs (AMD EPYC).", "r²SCAN single point with band energies (10 atoms, 1,024 k-points, bands at 72 k-points, spin-polarised): 11 s on 16 vCPUs (AMD EPYC).", "r²SCAN single point with band energies (10 atoms, 1,024 k-points, bands at 5 k-points, spin-polarised): 18 s on 4 vCPUs (AMD EPYC).", "Together these used 53 vCPU-minutes."]}}